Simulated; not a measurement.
{"film": "amorphous In–Zn oxide (In:Zn = 1:5)", "defect": "one added Cl", "series": "Added Cl atoms in amorphous In–Zn oxide (In:Zn = 1:5), from site to site", "method": "Plane-wave PAW DFT in our DFT code, at the one k-point (¼, ¼, ¼) and at the film's own fixed lattice. r²SCAN found the structures, with the middle of a smooth cutoff at 330 eV in the searches and then at 540 eV. HSE06, DD-PBE0 and HISS are single points at those structures, at 510 eV. DD-PBE0 has 1/ε∞ = 0.253 of exact exchange, by the film's calculated ε∞, and HISS is a double range-separated hybrid. An even number of electrons was relaxed without spin, and then tested for a lower magnetic state in r²SCAN, but not in the hybrids. \"HSE06, relaxed\" is no single point, but has each structure converged again in HSE06. At each charge DFT relaxed starting structures about the site. Where a first round of those gave a form of the wanted sort, with an even number of electrons, a learned potential proposed more. The lowest form of that sort was taken, which needn't be the lowest in the cell. Where hops were searched, it then settled, step by step, into any lower minimum that it reaches with its charge kept, either over less than 0.2 eV or, if that minimum is no hop away, by a way no higher than its lowest hop. The film wasn't annealed about it. Only the ion Cl⁻ was searched, between the film's atoms or in the place of an O that it pushes out. The first starts lay within about 3.5 Å of the chosen O, and were followed wherever they relaxed to. A formation energy has the Fermi level at the same method's conduction edge, counts Cl from ½Cl₂ at rest, and has Kumagai and Oba's correction for a charge's images. The edges are from a 2×2×2 mesh through Γ. Electrons that spread over more than a quarter of the atoms are the band's, and give no value. Atoms' charges and spins, lengths and harmonic wavenumbers are r²SCAN's, the last with all but the defect's own atoms held. A free energy adds the ideal gases, those atoms' modes and an O₂'s spin states, less the chosen O's three modes for each O of the film that those atoms include or replace, and no other change in the film's vibrations or edges. To see whether the glass itself had relaxed, each of r²SCAN's forms was undone and relaxed, which can miss a gain. A form one hop away wasn't, and may include one. It's the end of a hop that was recorded, and others may end lower. In, Ga and Zn count as bonded to O, F or N within 2.65, 2.35 and 2.5 Å, and to Cl within 0.35 more. Two anions are bonded within 2.1 Å, or 2.3 with Cl. A metal's count of O leaves out an added O₂. Its bond to O is broken or made if it passes that length by 0.15 Å on both sides. Coordinates are in Å from the middle of the defect's anions, or from the O that has most of a lone hole, as are a form's distances to the chosen site and to other forms. The film's change leaves out any atom that is added or taken out, with its bonds.", "film's_making": "The film is modelled by 6 cubic, periodic and stoichiometric cells of 150 atoms, with no surface and no hydrogen of their own. A learned potential cooled each from a melt, at 30 K/ps from 1,900 to 700 K, at no pressure. Most compositions were cooled more slowly, but those like this one then tend to crystallise. 2 more of this film's cells were dropped for beginning to crystallise. r²SCAN relaxed the cells to zero pressure, though a cube keeps a shear stress of about 1 GPa, and aged them: it put a vacancy (neutral, and +2) or a proton at each O, or a hydride beside each metal atom, relaxed, undid that and relaxed again, and kept any form that was over 0.04 eV lower with no O–O or metal–metal bond. A wider search can still find lower ones. A sputtered or ALD film isn't made so, and its structure may differ.", "known_errors": "At 30 sites of ten such defects in three compositions, r²SCAN's search was repeated with up to twice the starts and other random shakes. Of their 55 forms, 51 kept their energy within 0.05 eV. The other four differed by 0.3 to 0.5 eV (20 to 35% of r²SCAN's mean gap), two each way, so a search can miss a lower form. In cells four times as large, relaxed again in r²SCAN at the lower cutoff and with no new search, 55 formation energies moved by 0.13 eV, and 39 levels by 0.12 (root mean squares; both about 9% of that gap). Those of charged added O, of two holes and of two trapped electrons moved by up to 0.5. At the same structures, 16 r²SCAN levels differed in VASP by 0.04 eV, and 47 formation energies by 0.08 (root mean squares; 3 and 6% of that gap).", "lab_check": "No energy or level of this defect in an amorphous film was compared with a measurement, so those and their trends with composition are unchecked. In crystals, the enthalpies of making ZnCl₂, GaCl₃ and InCl₃ from their metals' oxides and Cl₂, with O₂ given off, were compared with measured ones, at 298 K and with r²SCAN's harmonic modes. HSE06's were 0.06 eV off for each Cl (a root mean square; 25% of these small enthalpies), within our bar of 0.2 eV, r²SCAN's 28%, DD-PBE0's 24% and HISS's 9%. HSE06's changes between metals were off by 12% of the measured changes, within our bar of 50%. None has dispersion, which would lower these open crystals, so errors may cancel there. HSE06's gap of amorphous InGaZnO₄ is 21% under measured ones, and DD-PBE0's and HISS's are 8 to 9% over.", "cell": {"atoms": "In12 Zn60 O78", "side_Å": 12.24, "film's_density_g/cm³": 5.92}, "site": "cell 2, site 143, an O that was chosen at random, apart from its cell's others", "cell's_gap_eV": {"r²SCAN": 0.86, "HSE06": 1.95, "DD-PBE0": 2.67, "HISS": 2.81, "HSE06, relaxed": 1.99}, "calculated_static_permittivity_in_the_correction": 12.1, "charges": [{"charge": "−1", "starting_structures": "45", "it_is": "a chloride ion", "its_anions": [{"atom": "Cl", "its_metals_(and_how_many_O_each_has)": "Zn at 2.38 Å (3 O), Zn at 2.44 Å (4 O), Zn at 2.66 Å (4 O)", "Bader_charge_e": -0.69}], "from_the_chosen_site_Å": 2.75, "film's_change": {"furthest_move": "O by 2.15 Å", "move_over_0.5_Å": "4 O and 5 Zn", "bonds_broken": "5 Zn–O", "bonds_made": "2 In–O and 2 Zn–O"}, "atoms_within_3.5_Å_xyz": "Cl 0.00 0.00 0.00; Zn 1.45 -0.06 -1.89; Zn 0.42 0.62 2.32; Zn -1.13 -1.66 -1.75; O -0.24 -0.30 -2.86; O -2.48 -1.55 -0.17; Zn 1.48 -1.82 1.78; O 0.82 2.39 1.56; Zn -2.98 0.39 -0.13; Zn -1.87 -1.76 1.67; O -1.46 -0.12 2.69; O 2.35 -0.02 2.00; O 2.34 1.59 -1.51; O 2.55 -2.12 0.25; Zn 2.27 2.45 0.28; Zn -1.16 1.45 -2.84; Zn -1.01 3.07 1.05; O -0.19 -2.74 2.02; O -2.62 1.96 1.03", "its_own_atoms'_wavenumbers_cm⁻¹": [268, 211, 105], "formation_energy_eV": {"r²SCAN": -0.58, "HSE06": -0.49, "DD-PBE0": -0.83, "HISS": -1.16, "HSE06, relaxed": -0.5}, "of_which_the_images'_correction_in_r²SCAN_eV": 0.1, "to_add_for_a_free_energy_eV": {"against": "1 bar of Cl₂"}}], "notes": ["At charge −1, the film doesn't go back once the defect is undone, but in r²SCAN stays 0.12 eV over where it began."], "note_on_the_runs": "A run of rough relaxations has up to four, with the time of all and the steps of the longest.", "run_times": ["rough r²SCAN relaxations of a search, in our DFT code, 15 runs (150 to 151 atoms): 59 to 1,416 s each on 4 vCPUs (AMD EPYC, Intel Xeon).", "relaxations with a learned potential, and not DFT (151 atoms): 7 s on one shared H100.", "r²SCAN relaxation and single point, in our DFT code, 3 runs (150 to 151 atoms): 119 to 304 s each on 8 vCPUs (AMD EPYC, Intel Xeon).", "single points in HSE06, DD-PBE0, HISS, with the search for lower states, in our DFT code, 2 runs (150 to 151 atoms): 42 to 47 s each on one H100.", "HSE06 relaxation and single point, in our DFT code, 2 runs (150 to 151 atoms): 24 to 25 s each on one H100.", "r²SCAN force constants by finite differences, in our DFT code, 2 runs (150 to 151 atoms): 258 to 351 s each on 8 vCPUs (Intel Xeon).", "the molecule Cl₂ in each method, with its modes, in our DFT code (2 atoms): 140 s on 8 vCPUs (AMD EPYC).", "single points in r²SCAN, HSE06, DD-PBE0, HISS, with the search for lower states, in our DFT code (150 atoms): 101 s on one H100.", "single points in HSE06, with the search for lower states, in our DFT code (150 atoms): 36 s on one H100."]}